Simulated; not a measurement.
{"formula": "La2Ir4InSn3", "space_group": "P-4m2", "property": "Mössbauer parameters", "of": {"nucleus": "119Sn"}, "method": {"name": "r²SCAN", "program": "dft", "known_error": "In our tests its isomer shifts missed 27 measured ones by 0.12 mm/s on average, and its splittings were typically a quarter off, and too large for tin(II)."}, "notes": ["The parameters are for atoms at rest. Velocities are for the γ ray of 23.87 keV. The splitting has the sign of eQVzz, for the excited level's tabulated quadrupole moment Q of −132 mb (Stone, IAEA, INDC(NDS)-0833, 2021). A site's number counts its element's sites in the structure's order.", "The isomer shift is against CaSnO₃ or SnO₂, from the density at the nucleus by a straight line that is fitted to the measured shifts of 27 sites. How well it ranks similar crystals hasn't been tested.", "Spin–orbit coupling is left out, which can move the gradients at and beside Ir, In and Sn. In our tests it moved some heavy elements' by next to nothing, and Bi's in Bi₂Se₃ by over half."], "structure": {"cell": {"a": 4.452, "c": 11.058}, "sites": [["La", "2g", 0, 0.5, 0.2483], ["Ir", "1a", 0, 0, 0], ["Ir", "1b", 0.5, 0.5, 0], ["Ir", "2g", 0, 0.5, 0.6373], ["In", "1c", 0.5, 0.5, 0.5], ["Sn", "1d", 0, 0, 0.5], ["Sn", "2g", 0, 0.5, 0.8717]], "relaxed_in": "r²SCAN", "starting_structure": "a calculated one from the Alexandria database"}, "values": {"sites": {"Sn1": {"isomer_shift_mm_per_s": 1.58, "quadrupole_splitting_mm_per_s": 0.46, "Vzz_1e21_V_per_m2": -5.58, "asymmetry": 0, "Vzz_axis": "along c"}, "Sn2": {"isomer_shift_mm_per_s": 1.49, "quadrupole_splitting_mm_per_s": 0.65, "Vzz_1e21_V_per_m2": -7.81, "asymmetry": 0.04, "Vzz_axis": "along c (towards a neighbouring Ir)"}}, "mean_isomer_shift_mm_per_s": 1.52}, "ground_state": {"method": "r²SCAN", "program": "dft", "energy_above_hull_meV_per_atom": 13, "magnetic_order": "none"}, "notes_on_the_results": {"notes": ["By Löwdin's projections, Sn1's valence shell holds 1.29 s and 2.71 p electrons, of which the p orbital along the axis of Vzz holds 0.97 electrons, and the two across it 0.87 each on average; Sn2's valence shell holds 1.34 s and 2.85 p electrons, of which the p orbital along the axis of Vzz holds 0.98 electrons, and the two across it 0.94 each on average. These counts move charge from anions to cations, so they compare only between sites with like neighbours, and to about 0.03 electron. In our tests an imbalance of under 0.2 electron followed the gradient poorly. In a few test crystals an s electron was worth about +3.6 mm/s of shift, and a p electron −0.4."]}, "run_times": {"this_property": ["r²SCAN single point with electric field gradients (10 atoms, 1,690 k-points): 28 s on 16 vCPUs (AMD EPYC).", "r²SCAN single point with electric field gradients (10 atoms, 784 k-points): 49 s on 4 vCPUs (AMD EPYC).", "r²SCAN single point (10 atoms, 384 k-points): 37 s on 4 vCPUs (AMD EPYC).", "Together these used 13 vCPU-minutes."]}}